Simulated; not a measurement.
{"formula": "RhPt", "space_group": "R-3m", "property": "Bader charges", "method": {"name": "r²SCAN, with Bader's analysis of the density", "program": "our DFT code", "known_error": "In our tests on over 100 crystals, our DFT code's and VASP's mean charges of an element differed by 0.01 e in the median, and by about 0.3 e at most, in perchlorates, where our DFT code's match a calculation with all the electrons."}, "notes": ["A Bader charge is not an oxidation state: in a salt it's usually smaller, and in an alloy it also counts how the atoms share the space.", "Our own script averages the atoms' charges, and gives any maximum of the density on a bond between two like atoms of a non-metal or metalloid to those atoms.", "Electrons between the atoms, as in an electride, count as an atom's unless the density has a maximum there.", "The values leave out spin–orbit coupling."], "structure": {"cell": {"a": 2.743, "c": 13.37}, "sites": [["Rh", "3a", 0, 0, 0], ["Pt", "3b", 0, 0, 0.5]], "relaxed_in": "r²SCAN", "starting_structure": "a calculated one from the Materials Project"}, "values": {"mean_charges_e": {"Rh": 0.14, "Pt": -0.14}, "mean_basin_volumes_Å3": {"Rh": 13.7, "Pt": 15.3}}, "ground_state": {"method": "r²SCAN", "program": "our DFT code", "energy_above_hull_meV_per_atom": 26, "magnetic_order": "none"}, "notes_on_the_results": {"notes": ["The remaining notes are on the crystal's structure and ground state.", "The crystal lies 26 meV per atom above another structure of this formula, one from Alexandria in space group I4_1/amd."]}, "run_times": {"this_property": ["Our DFT code, r²SCAN single point with Bader charges (2 atoms, 6,912 k-points): 9 s on 4 vCPUs (Intel Xeon)."]}}